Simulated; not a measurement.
{"formula": "KMgAuSe2", "space_group": "Cmme", "property": "Mössbauer parameters", "of": {"nucleus": "197Au"}, "method": {"name": "r²SCAN+rVV10", "program": "dft", "known_error": "Those of linear gold(I) were 11 to 38% too small, and those of square-planar gold(III) up to 1.9 mm/s off, most of all where the measured one is near zero."}, "notes": ["Spin–orbit coupling is left out, which can move the gradients at and beside Au. In our tests it moved some heavy elements' by next to nothing, and Bi's in Bi₂Se₃ by over half.", "The remaining notes are on the crystal's structure and ground state.", "The gap in r²SCAN+rVV10 is typically 20 to 30% too narrow, by our tests.", "With spin–orbit coupling a gap in r²SCAN+rVV10 is usually too narrow, so it needn't be nearer the real one than the gap without."], "values": {"sites": {"Au": {"isomer_shift_mm_per_s": null, "quadrupole_splitting_mm_per_s": -5.31, "Vzz_1e21_V_per_m2": -48.0, "asymmetry": 0.51, "Vzz_axis": "towards a neighbouring Se"}}}, "structure": {"cell": {"a": 6.426, "b": 14.112, "c": 5.847}, "sites": [["K", "4g", 0, 0.25, 0.2842], ["Mg", "4a", 0.25, 0, 0], ["Au", "4d", 0, 0, 0.5], ["Se", "8m", 0, 0.1198, 0.7985]], "relaxed_in": "r²SCAN+rVV10", "starting_structure": "a calculated one, made by putting other elements into a structure from the Materials Project or the Crystallography Open Database and relaxing it with the learned potential PET-OMat"}, "ground_state": {"method": "r²SCAN+rVV10", "program": "dft", "energy_above_hull_meV_per_atom": 16, "magnetic_order": "none"}, "notes_on_the_results": {"notes": ["The parameters are for atoms at rest. Velocities are for the γ ray of 77.3 keV. The splitting has the sign of eQVzz, for the ground level's tabulated quadrupole moment Q of +547 mb (Stone, IAEA, INDC(NDS)-0833, 2021).", "At Au the isomer shift comes out as +2.23 mm/s.", "By Löwdin's projections in the DFT code, Au's d orbitals hold 9.74 electrons, and dxy + dx²−y² − (dxz + dyz)/2 − dz² is +0.20, with z along the axis of Vzz. These counts move charge from anions to cations, so they compare only between sites with like neighbours, and to about 0.03 electron. A positive imbalance makes Vzz more positive, but uneven p orbitals, which aren't counted, often outweigh it.", "The isomer shift is against a source in Pt, from the density at the nucleus by a straight line that is fitted to the measured shifts of 12 sites. It misses those by nearly a fifth of their range, so the shift isn't given as a value."]}, "run_times": {"this_property": ["r²SCAN+rVV10 single point with electric field gradients (10 atoms, 160 k-points): 29 s on 4 vCPUs (Intel Xeon).", "r²SCAN+rVV10 single point (10 atoms, 160 k-points): 50 s on 4 vCPUs (Intel Xeon).", "Together these used 5.3 vCPU-minutes."]}}